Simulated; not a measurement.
{"formula": "Hf3Pt4Bi2Sb2", "space_group": "I-42m", "property": "refractive index and optical absorption", "method": {"name": "r²SCAN by independent particles, moved to HSE06's gap, without excitons, local fields, phonons or spin–orbit coupling", "program": "dft", "known_error": "In our tests on 54 crystals with direct gaps over 1.2 eV, it missed the refractive index measured below the gap by 3% on average, while Abbe numbers were about a quarter too high, and absorption near the edge was often only half the measured."}, "notes": ["The onsets share the error of HSE06's gap. In our tests on nine compounds of Pd, Pt or Ir without moments, none an oxide, fluoride or chloride, HSE06 missed the measured gap by 0.3 eV on average, either way.", "The remaining notes are on the crystal's structure and ground state.", "Without spin–orbit coupling, the gap in r²SCAN of a compound of Pb, Bi or Po can be far wider than the real one, as it is in PbTe and Bi₂Te₃."], "caution": "Some of these results are doubtful; see the notes after them.", "structure": {"cell": {"a": 6.406, "c": 12.699}, "sites": [["Hf", "2a", 0, 0, 0], ["Hf", "4d", 0, 0.5, 0.25], ["Pt", "8i", 0.2323, 0.2323, 0.1354], ["Bi", "4c", 0, 0.5, 0], ["Sb", "4e", 0, 0, 0.2668]], "relaxed_in": "r²SCAN", "starting_structure": "a calculated one from the Open Quantum Materials Database"}, "values": {"refractive_index_at_long_wavelengths": 4.08, "electronic_permittivity": 16.7, "refractive_index_at_589_nm": 4.99, "refractive_index_at_589_nm_by_polarisation": {"across c": 4.91, "along c": 5.2}, "birefringence_at_long_wavelengths": 0.039, "birefringence_at_589_nm": 0.291, "abbe_number": null, "onset_of_direct_absorption_at_1_per_μm_eV": 1.35, "onset_above_band_gap_eV": 0.66, "onset_of_direct_absorption_at_10_per_μm_eV": 1.66, "direct_absorption_at_589_nm_per_μm": 34, "efficiency_of_an_ideal_solar_cell_0.5_μm_thick_by_direct_absorption_percent": 12.7}, "ground_state": {"method": "r²SCAN", "program": "dft", "energy_above_hull_meV_per_atom": 21, "magnetic_order": "none"}, "notes_on_the_results": {"notes": ["Every transition is moved up by 0.31 eV, which makes the least direct gap 1.34 eV, as in HSE06. The band gap in HSE06 is 0.69 eV, and without phonons nothing is absorbed between the two.", "The transition across r²SCAN's least direct gap, at Γ, is allowed: its Kane energy 2|p|²/m is 2.50 eV, as a mean over polarisations (3.7 across c and 0.00 along c). That is summed over the 2 transitions within about 0.03 eV of the lowest.", "The polarisations' onsets lie close together: their spread, from where one reaches 1 per μm to where all do, is 0.05 eV.", "Up to 8 eV, the mean ε₂, smoothed by 0.1 eV, has peaks of 23 at 3.1 eV and 10 at 6.6 eV.", "Light of 589 nm lies above the direct gap, so the index there is the real part of a complex one, which we haven't tested and which can change fast with the wavelength. The mean index doesn't rise from 656 nm to 486, where it is 5.11 and 4.70, so it has no Abbe number.", "Sunlight (AM1.5G) offers 60.9 mA/cm² above the band gap of 0.69 eV, of which a film 500 nm thick on a mirror, with no reflection at its front, absorbs 34.6 by direct transitions. With only the radiative loss of a perfect absorber with that gap, a film's efficiency would be 12.7%. With so indirect a gap a real film also absorbs with a phonon's help, as silicon does, and could be far more efficient.", "Spin–orbit coupling, which is left out, narrows the least direct gap by 0.11 eV, and may move the onsets by as much."]}, "run_times": {"this_property": ["HSE06 single point with band energies (11 atoms, 75 k-points, bands at 4 k-points): 47 s on 16 vCPUs (AMD EPYC).", "r²SCAN single point with independent-particle optics (11 atoms, 147 k-points, 189 bands, k·p interpolation between the k-points): 2.5 min on 4 vCPUs (AMD EPYC).", "r²SCAN single point with independent-particle optics (11 atoms, 147 k-points, 1 k-point for the optics, 52 empty bands): 59 s on 4 vCPUs (AMD EPYC).", "Together these used 26 vCPU-minutes."]}}